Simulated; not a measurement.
{"formula": "C6H9ClCuN2O4", "space_group": "P-1", "property": "refractive index and optical absorption", "method": {"name": "r²SCAN+rVV10 by independent particles, moved to HSE06's gap, without excitons, local fields, phonons or spin–orbit coupling", "program": "dft", "known_error": "We have no test on magnets, and in our tests on 54 other crystals with direct gaps over 1.2 eV, it missed the refractive index measured below the gap by 3% on average."}, "notes": ["The onsets share the error of HSE06's gap. In our tests on nine magnetic oxides of copper, HSE06's gap was always wider than the measured one, by 1.4 eV on average.", "Coordinates of k are in the reciprocal axes of the conventional cell.", "The remaining notes are on the crystal's structure and ground state.", "r²SCAN binds monovalent Cu in oxides too weakly against divalent Cu and the metal, by about 0.1 eV for each Cu atom in our test against measurement. So it makes Cu₂O unstable against CuO and Cu, though the real one is stable. r²SCAN binds monovalent Cu in halides too weakly against divalent Cu and the metal, by 0.3 to 0.5 eV for each Cu atom in our tests against measurement. So it makes the real CuCl, CuBr and CuI unstable, and halides with less Cu too stable.", "Without a U, the gap in r²SCAN+rVV10 of a compound with moments on an open d shell can be several times too narrow.", "r²SCAN+rVV10 can choose the wrong magnetic order, or give one to a crystal that really has none."], "caution": "Some of these results are doubtful; see the notes after them.", "values": {"refractive_index_at_long_wavelengths": 1.74, "electronic_permittivity": 3.03, "refractive_index_at_589_nm": 1.78, "refractive_index_at_589_nm_by_polarisation": {"at 34° from a": 1.55, "at 14° from b": 1.83, "at 49° from c": 1.92}, "birefringence_at_long_wavelengths": 0.335, "birefringence_at_589_nm": 0.369, "abbe_number": 28, "onset_of_direct_absorption_at_1_per_μm_eV": 3.75, "onset_above_band_gap_eV": 0.0, "onset_of_direct_absorption_at_10_per_μm_eV": 4.57, "direct_absorption_at_589_nm_per_μm": 0, "efficiency_of_an_ideal_solar_cell_0.5_μm_thick_by_direct_absorption_percent": 0.3}, "structure": {"cell": {"a": 3.818, "b": 10.968, "c": 11.37, "alpha": 113.76, "beta": 95.94, "gamma": 96.25}, "sites": [["N", "2i", 0.065, 0.0647, 0.2462], ["N", "2i", 0.264, 0.3115, 0.2413], ["H", "2i", 0.0463, 0.1052, 0.7512], ["H", "2i", 0.1044, 0.7687, 0.2526], ["H", "2i", 0.2764, 0.9859, 0.9251], ["H", "2i", 0.2644, 0.616, 0.0804], ["H", "2i", 0.264, 0.1218, 0.5088], ["H", "2i", 0.3117, 0.7946, 0.4888], ["H", "2i", 0.4113, 0.2954, 0.7985], ["H", "2i", 0.3974, 0.6355, 0.5856], ["H", "2i", 0.4482, 0.9699, 0.5928], ["Cu", "2i", 0.3379, 0.4806, 0.2172], ["C", "2i", 0.0206, 0.2161, 0.1462], ["C", "2i", 0.0768, 0.9077, 0.8503], ["C", "2i", 0.1429, 0.7456, 0.9566], ["C", "2i", 0.3065, 0.1601, 0.3418], ["C", "2i", 0.4063, 0.2857, 0.3388], ["C", "2i", 0.4646, 0.1282, 0.4485], ["O", "2i", 0.0259, 0.6235, 0.9401], ["O", "2i", 0.0894, 0.1798, 0.7247], ["O", "2i", 0.376, 0.8254, 0.0451], ["O", "2i", 0.3689, 0.6316, 0.169], ["Cl", "2i", 0.1598, 0.4298, 0.6342]], "relaxed_in": "r²SCAN+rVV10", "starting_structure": "a measured one from the Crystallography Open Database"}, "ground_state": {"method": "r²SCAN+rVV10", "program": "dft", "energy_above_hull_meV_per_atom": 181, "magnetic_order": "antiferromagnetic"}, "notes_on_the_results": {"notes": ["Every transition is moved up by 2.10 eV, which makes the least direct gap 3.75 eV, as in HSE06. That is also its band gap.", "The transition across r²SCAN+rVV10's least direct gap, at the zone-boundary point k = (0, 0, 0.5), is weak: its Kane energy 2|p|²/m is 0.02 eV, as a mean over polarisations. The first transition at that point whose mean Kane energy is 1 eV or more lies 2.30 eV higher.", "Some polarisation reaches 1 per μm at 3.75 eV, and at 3.88 eV all of them do, a spread of 0.13 eV. The first polarisation lies at 13° from a and the last at 44° from a, 41° apart. In between, the strongest absorption falls back to 1.8 per μm, at 3.85 eV.", "Up to 11 eV, the mean ε₂, smoothed, has 6 peaks, of which the lowest in energy and the most prominent are 0.24 at 3.9 eV, 1.3 at 4.7 eV, 3.7 at 6.1 eV and 1.8 at 9.2 eV.", "The shift exceeds the gap that it corrects, so the strength of the absorption near the edge is uncertain. Where that absorption is strong, the index is uncertain too, even at long wavelengths. In a magnet one shift for all transitions is crude, and those within an ion's own shell, which colour many such crystals, are missing. Local fields would lower the index and the absorption most for light polarised perpendicular to its chains.", "The remaining notes are on the crystal's structure and ground state.", "Its volume ends 7% smaller than in the measured structure from which it began. The calculation leaves out thermal and zero-point expansion."]}, "run_times": {"this_property": ["HSE06 single point with band energies (46 atoms, 20 k-points, bands at 4 k-points, spin-polarised): 2.2 min on 16 vCPUs (AMD EPYC).", "r²SCAN+rVV10 single point with independent-particle optics, 2 runs (46 atoms, 90 k-points, spin-polarised): 2.8 min (1 k-point for the optics, 59 empty bands) and 32 min (107 empty bands) on 16 vCPUs (AMD EPYC).", "Together these used 9.9 vCPU-hours."]}}